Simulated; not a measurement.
{"formula": "Cs4GeSe4", "space_group": "P4_2/nmc", "property": "band gap", "method": {"name": "HSE06, without phonons or spin–orbit coupling, but for the values that name the coupling", "program": "dft", "known_error": "In our tests on 150 semiconductors to which it gave 1 to 4 eV, HSE06 missed the measured gap by 0.3 eV on average, and was up to about 1 eV too narrow in ionic ones."}, "notes": ["In our tests on 16 gaps under 4 eV, HSE06 with the coupling was 0.2 eV narrower than measured on average, and it can be 1 eV narrower in an ionic crystal."], "caution": "The crystal's structure or ground state is in some doubt; see the notes after the results.", "structure": {"origin_choice": 2, "cell": {"a": 9.894, "c": 7.351}, "sites": [["Cs", "8g", 0.25, 0.0291, 0.5898], ["Ge", "2a", 0.75, 0.25, 0.75], ["Se", "8g", 0.25, 0.5495, 0.0732]], "relaxed_in": "r²SCAN+rVV10", "starting_structure": "a calculated one from the Alexandria database"}, "values": {"band_gap_eV": 2.95, "gap_type": "direct", "valence_top_at": "Γ", "conduction_bottom_at": "Γ", "least_direct_gap_eV": 2.95, "band_gap_with_spin_orbit_eV": 2.88}, "ground_state": {"method": "r²SCAN+rVV10", "program": "dft", "energy_above_hull_meV_per_atom": 16, "band_gap_eV": 2.36, "magnetic_order": "none"}, "notes_on_the_results": {"notes": ["The gap with spin–orbit coupling is HSE06's, less the 0.07 eV that the coupling takes from the gap in r²SCAN on this structure.", "The remaining notes are on the crystal's structure and ground state.", "The crystal lies 16 meV per atom above another structure of this formula, one built by analogy with a form of Cs₄SiSe₄, in space group P-43n."]}, "run_times": {"this_property": ["HSE06 single point with band energies (18 atoms, 3×3×3 k-mesh, bands at 6 k-points): 31 s on 32 vCPUs (Intel Xeon).", "r²SCAN single point, 2 runs (18 atoms): 20 s (3×3×3 k-mesh) and 30 s (54 k-points) on 4 vCPUs (Intel Xeon).", "r²SCAN single point with band energies, 2 runs (18 atoms, 3×3×3 k-mesh): 21 s (bands at 18 k-points) and 23 s (bands at 32 k-points) on 16 vCPUs (Intel Xeon).", "r²SCAN+SOC single point with band energies (18 atoms, 3×3×3 k-mesh, with a search for the band edges over many further k-points): 54 s on 16 vCPUs (Intel Xeon).", "Together these used 46 vCPU-minutes.", "Of these, the runs added for a study of the band edges with spin–orbit coupling (methods run: r²SCAN, r²SCAN+SOC) used 29 vCPU-minutes.", "A calculation may also rest on runs that weren't added for it."]}}